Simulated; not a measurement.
{"formula": "BaCa2CuF8", "space_group": "P-1", "property": "band gap", "method": {"name": "HSE06, without phonons or spin–orbit coupling", "program": "dft", "known_error": "In our tests on 44 magnetic insulators of 3d metals, HSE06 missed the measured gap, mostly an edge of absorption, by 0.7 eV on average, and was usually too wide."}, "notes": ["Whether the gap is direct is judged in the zone of the magnetic cell, which is twice as large as the crystal's primitive cell and folds its bands.", "Excitations within a partly filled d shell can absorb light far below this gap.", "The remaining notes are on the crystal's structure and ground state.", "r²SCAN can choose the wrong magnetic order, or give one to a crystal that really has none."], "values": {"band_gap_eV": 5.49, "gap_type": "indirect", "least_direct_gap_eV": 5.54, "sizes_of_the_largest_moments_within_atomic_spheres_μB": {"Cu": 0.81}}, "structure": {"cell": {"a": 4.295, "b": 5.476, "c": 7.674, "alpha": 89.59, "beta": 84.71, "gamma": 87.11}, "sites": [["Ba", "1a", 0, 0, 0], ["Ca", "2i", 0.4427, 0.4996, 0.2602], ["Cu", "1b", 0, 0, 0.5], ["F", "2i", 0.0619, 0.3654, 0.7635], ["F", "2i", 0.2031, 0.1282, 0.299], ["F", "2i", 0.3199, 0.7382, 0.5092], ["F", "2i", 0.4967, 0.7302, 0.9991]], "relaxed_in": "r²SCAN", "starting_structure": "a calculated one from the Alexandria database"}, "ground_state": {"method": "r²SCAN", "program": "dft", "energy_above_hull_meV_per_atom": 87, "band_gap_eV": 2.56, "magnetic_order": "antiferromagnetic"}, "run_times": {"this_property": ["HSE06 single point with band energies (24 atoms, 24 k-points, bands at 6 k-points, spin-polarised): 67 s on 16 vCPUs (AMD EPYC)."]}}